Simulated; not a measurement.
{"formula": "MnTe2", "space_group": "Pa-3", "property": "magnetic ground state among collinear orders", "method": {"name": "r²SCAN+rVV10", "program": "dft", "known_error": "On metals of V to Ni other than oxides and halides in our tests, it told rightly whether a magnet has a net moment or is an antiferromagnet in 82 of 96, made strong magnets' net moments 14% too large on average, and gave moments to 13 of 22 that have no magnetic order. Its competing phases and elements may have used one too. Put on one zero, their energies agreed within 0.13 meV per atom in nine of ten, but about one magnetic run in fifty ended in another state."}, "notes": ["The moments are spins alone, and a site's is that within a sphere whose radius is about 0.4 of its atom's shortest bond.", "The values with spin–orbit coupling rest on a further run, with no atom moved and the spins started along c. All the others leave it out.", "r²SCAN+rVV10 can give a metal moments that are too large, or that the real one lacks, and can choose the wrong order.", "r²SCAN's large moments on Mn made several metals' volumes over 5% too large in our tests."], "caution": "Some of these results are doubtful; see the notes after them.", "values": {"magnetic_order": "antiferromagnetic", "kind_of_order_is_decided_in_this_method": true, "net_moment_μB_per_formula_unit": 0.0, "site_moments_μB": {"Mn": [4.36, -4.36]}, "with_spin_orbit": {"sizes_of_spin_moments_μB": {"Mn": 4.35}}, "without_it_on_the_same_k_points": {"sizes_of_spin_moments_μB": {"Mn": 4.35}}, "list_of_orders": [{"order": "the ground state's order (spins opposed in 2/3 of the Mn–Mn pairs at 4.92 Å and none at 6.95 Å)", "energy_meV_per_magnetic_atom": -102}, {"order": "spins opposed in 2/3 of the Mn–Mn pairs at 4.92 Å and 1/3 at 6.95 Å", "energy_meV_per_magnetic_atom": -102}, {"order": "spins opposed in half of the Mn–Mn pairs at 4.92 Å and 2/3 at 6.95 Å", "energy_meV_per_magnetic_atom": -81}, {"order": "spins opposed in half of the Mn–Mn pairs at 4.92 Å and all at 6.95 Å", "energy_meV_per_magnetic_atom": -79}, {"order": "parallel spins", "energy_meV_per_magnetic_atom": 0}]}, "structure": {"cell": {"a": 6.898}, "sites": [["Mn", "4a", 0, 0, 0], ["Te", "8c", 0.3837, 0.3837, 0.3837]], "relaxed_in": "r²SCAN+rVV10", "starting_structure": "a measured one from the Crystallography Open Database"}, "measured": ["The measured magnetic order is antiferromagnetic, in a noncoplanar pattern, by neutron diffraction, on a single crystal, at low temperature (quoted by Liu et al., Nano Convergence, 2026).", "The measured ordered moment of its Mn atoms is 4.28 μB, at 4 K (Burlet et al., Physical Review B, 1997).", "A real order can be non-collinear, or repeat over a longer distance than any of the few arrangements that are calculated.", "An ordered moment that is measured by neutrons includes the orbital part, and in an antiferromagnet is lowered by zero-point fluctuations of the spins, while a calculated one is the spin within a sphere."], "ground_state": {"method": "r²SCAN+rVV10", "program": "dft", "energy_above_hull_meV_per_atom": 0}, "notes_on_the_results": {"notes": ["By their coarse meshes of k-points, the list's energies can be several meV off.", "Spins are opposed in 2/3 of the Mn–Mn pairs at 4.88 Å and in none at 6.90 Å. The spins form alternating (100) layers, 3.4 Å apart.", "This is the lowest state found from seven collinear starts. The list's distances and energies, per Mn, are from rougher runs with fewer k-points, on the structure relaxed from parallel spins. With the two compared states relaxed and with the full k-points, this state lies 110 meV per Mn below parallel spins. The list leaves out further states, from −76 up.", "In its magnetic order, a distortion strains the crystal by up to 0.3%, which is averaged out in the structure that is given. Before that averaging, Mn has 6 Te (2 at 2.86 and 4 at 2.89 Å).", "The ground state's bands, in r²SCAN+rVV10, touch or overlap only slightly, and that functional can close a real gap."]}}